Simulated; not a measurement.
{"formula": "HgGa2TeS3", "space_group": "P1", "property": "spin–orbit splittings at the band edges", "method": {"name": "r²SCAN with spin–orbit coupling", "program": "dft", "known_error": "In our tests on 11 semiconductors with no atom heavier than tellurium, r²SCAN's split-off energies were typically 5% under the measured ones (in Carrier and Wei, arXiv:cond-mat/0403409), while its gaps are usually too narrow, and its spin splittings have had only one test against measurement (Sakano et al., arXiv:1205.3005)."}, "notes": ["The bands, and so the gap, were made self-consistent with spin–orbit coupling, with no atom moved.", "Coordinates of k are in the reciprocal axes of the conventional cell.", "The remaining notes are on the crystal's structure and ground state.", "The gap in r²SCAN+rVV10 is typically 20 to 30% too narrow, by our tests."], "caution": "Some of these results are doubtful; see the notes after them.", "values": {"r²SCAN_gap_without_the_coupling_eV": 1.62, "r²SCAN_gap_with_the_coupling_eV": 1.57, "valence_top_at": "near k = (0.01, −0.01, 0.01)", "conduction_bottom_at": "near k = (0.01, 0.01, 0)", "valence_spin_splitting_meV": 8, "valence_spin_splitting_coefficient_α_eV_Å": 0.37, "conduction_spin_splitting_meV": 7, "conduction_spin_splitting_coefficient_α_eV_Å": 0.41}, "structure": {"cell": {"a": 5.641, "b": 5.814, "c": 6.498, "alpha": 113.61, "beta": 113.58, "gamma": 92.32}, "sites": [["Hg", "1a", 0, 0, 0], ["Ga", "1a", 0.5015, 0.4827, 0.9919], ["Ga", "1a", 0.7597, 0.2672, 0.511], ["Te", "1a", 0.3874, 0.8505, 0.3039], ["S", "1a", 0.1259, 0.1492, 0.7278], ["S", "1a", 0.6049, 0.5872, 0.7299], ["S", "1a", 0.8544, 0.3882, 0.2528]], "relaxed_in": "r²SCAN+rVV10", "starting_structure": "a calculated one from the Open Quantum Materials Database"}, "ground_state": {"method": "r²SCAN+rVV10", "program": "dft", "energy_above_hull_meV_per_atom": 52, "magnetic_order": "none"}, "notes_on_the_results": {"notes": ["Without the coupling, the valence edge at Γ has three levels within 375 meV. With it, the second pair of levels there lies 241 meV lower than the first, and the third 522 meV lower. The closest fit to one threefold level has a split-off energy of 308 meV. That doesn't count as a value, since levels so far apart may be unrelated, and fit by chance.", "Without the coupling, the conduction edge isn't a threefold level that lies clear of the other bands, so it gets no split-off energy.", "Spins at the valence edge: the band's two branches lie 7.6 meV apart. The edge lies 0.020 Å⁻¹ from Γ, where time reversal makes them meet, and 2.3 meV higher than the band there. Near Γ they part by 2αk, with a linear coefficient α of 0.37 eV Å roughly along [2 −1 −1], 0.09 roughly along [1 3 0], and next to nothing at right angles to both. The edge's offset is partly in a direction with less splitting, and parts the levels only as 0.010 Å⁻¹ would at the largest α. The spins keep mostly to one axis, roughly along [1 3 2]. Their component along it makes up 95% of their squared length, with each direction of k weighted by its splitting squared. Rashba's pattern makes up 61% of the spins' squared length, with the same weights.", "Spins at the conduction edge: the band's two branches lie 7.3 meV apart. The edge lies 0.010 Å⁻¹ from Γ, where time reversal makes them meet, and 2.0 meV lower than the band there. Near Γ they part by 2αk, with a linear coefficient α of 0.41 eV Å roughly along [1 0 0], 0.33 roughly along [1 3 2], and next to nothing at right angles to both. The spins circle round the point at right angles to k, in Rashba's pattern. Their component along any one axis makes up at most 61% of their squared length, with each direction of k weighted by its splitting squared. Rashba's pattern makes up 97% of the spins' squared length, with the same weights."]}, "run_times": {"this_property": ["r²SCAN single point (7 atoms, 4×4×4 k-mesh): 14 s on 4 vCPUs (Intel Xeon).", "r²SCAN single point (7 atoms, 280 k-points): 14 s on 16 vCPUs (Intel Xeon).", "r²SCAN single point with band energies (7 atoms, 4×4×4 k-mesh, bands at 202 k-points): 16 s on 16 vCPUs (Intel Xeon).", "r²SCAN single point with band energies (7 atoms, 4×4×4 k-mesh, bands at 7 k-points): 14 s on 4 vCPUs (Intel Xeon).", "r²SCAN+SOC single point with band energies (7 atoms, 4×4×4 k-mesh, with a search for the band edges over many further k-points): 32 s on 16 vCPUs (Intel Xeon).", "Together these used 18 vCPU-minutes."]}}